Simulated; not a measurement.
{"formula": "ZrNi4P2", "space_group": "P4_2/mnm", "property": "shifts of the vibrations at Γ with pressure", "method": {"name": "harmonic modes at Γ, from force constants by perturbation theory in r²SCAN, in cells with 2% less and more volume, with the shape and atoms relaxed", "program": "The DFT code, with our own scripts for the modes and their slopes", "known_error": "In our only test on a metal, Sb, the slope was nearly twice the measured one, while in 14 insulators without moments, half of 62 measured slopes, all under 10 cm⁻¹ per GPa, were met within 0.4."}, "notes": ["A Grüneisen parameter is −d ln ν/d ln V, and a slope is that times the frequency over the bulk modulus, both at zero pressure and 0 K.", "In our tests, two codes' Grüneisen parameters differed by up to 0.15 for lines above 170 cm⁻¹, and mostly by up to 0.4 for those from 90 to 150, and none under 90 was compared. For a line near 90 cm⁻¹ that pressure softens fast, they were −5.9 and −4.4.", "In our tests on 20 non-magnetic metals in r²SCAN, 1.5 times the k-points along each axis changed the highest line's Grüneisen parameter by 3% or less in 18, and by 10 and 14% in the other two.", "The k-points can move a metal's low modes far: in our tests a denser mesh raised one by half in one metal, and made a large imaginary one real in another."], "caution": "Some of these results are doubtful; see the notes after them.", "structure": {"cell": {"a": 6.895, "c": 3.546}, "sites": [["Zr", "2a", 0, 0, 0], ["Ni", "8i", 0.1656, 0.5843, 0], ["P", "4f", 0.2803, 0.2803, 0]], "relaxed_in": "r²SCAN", "starting_structure": "a calculated one from the Materials Project"}, "values": {"highest_mode_slope_cm-1_per_GPa": 3.9, "highest_mode_gruneisen_parameter": 2.12, "least_gruneisen_parameter_of_modes_from_50_cm-1": 1.71, "modes": [{"frequency_cm-1": 123, "symmetry": "A1u", "allowed_in": "neither Raman nor infrared", "gruneisen_parameter": 3.2, "slope_cm-1_per_GPa": 1.9, "kinetic_energy_and_motion": "Ni 100%"}, {"frequency_cm-1": 136, "symmetry": "A1g", "allowed_in": "Raman", "gruneisen_parameter": 2.3, "slope_cm-1_per_GPa": 1.5, "kinetic_energy_and_motion": "Ni 90%"}, {"frequency_cm-1": 137, "symmetry": "B1g", "allowed_in": "Raman", "gruneisen_parameter": 2.4, "slope_cm-1_per_GPa": 1.5, "kinetic_energy_and_motion": "Ni 81%, P 19%"}, {"frequency_cm-1": 141, "symmetry": "Eu", "allowed_in": "infrared", "gruneisen_parameter": 2.7, "slope_cm-1_per_GPa": 1.8, "kinetic_energy_and_motion": "Zr 50%, Ni 48%"}, {"frequency_cm-1": 144, "symmetry": "A2g", "allowed_in": "neither Raman nor infrared", "gruneisen_parameter": 2.4, "slope_cm-1_per_GPa": 1.6, "kinetic_energy_and_motion": "Ni 98%"}, {"frequency_cm-1": 147, "symmetry": "B1u", "allowed_in": "neither Raman nor infrared", "gruneisen_parameter": 2.2, "slope_cm-1_per_GPa": 1.6, "kinetic_energy_and_motion": "Zr 98%"}, {"frequency_cm-1": 153, "symmetry": "Eu", "allowed_in": "infrared", "gruneisen_parameter": 1.9, "slope_cm-1_per_GPa": 1.3, "kinetic_energy_and_motion": "Zr 55%, Ni 38%"}, {"frequency_cm-1": 163, "symmetry": "B1g", "allowed_in": "Raman", "gruneisen_parameter": 2.0, "slope_cm-1_per_GPa": 1.6, "kinetic_energy_and_motion": "Ni 89%"}, {"frequency_cm-1": 165, "symmetry": "Eg", "allowed_in": "Raman", "gruneisen_parameter": 1.9, "slope_cm-1_per_GPa": 1.5, "kinetic_energy_and_motion": "Ni 81%, P 19%"}, {"frequency_cm-1": 167, "symmetry": "A2u", "allowed_in": "infrared", "gruneisen_parameter": 2.4, "slope_cm-1_per_GPa": 1.9, "kinetic_energy_and_motion": "Zr 76%, Ni 23%"}, {"frequency_cm-1": 188, "symmetry": "Eu", "allowed_in": "infrared", "gruneisen_parameter": 2.28, "slope_cm-1_per_GPa": 2.0, "kinetic_energy_and_motion": "Zr 55%, Ni 43%"}, {"frequency_cm-1": 190, "symmetry": "B2g", "allowed_in": "Raman", "gruneisen_parameter": 2.42, "slope_cm-1_per_GPa": 2.2, "kinetic_energy_and_motion": "Ni 90%"}, {"frequency_cm-1": 197, "symmetry": "Eg", "allowed_in": "Raman", "gruneisen_parameter": 2.58, "slope_cm-1_per_GPa": 2.4, "kinetic_energy_and_motion": "Ni 100%"}, {"frequency_cm-1": 201, "symmetry": "B1u", "allowed_in": "neither Raman nor infrared", "gruneisen_parameter": 2.12, "slope_cm-1_per_GPa": 2.0, "kinetic_energy_and_motion": "Ni 76%, P 24%"}, {"frequency_cm-1": 210, "symmetry": "Eu", "allowed_in": "infrared", "gruneisen_parameter": 2.17, "slope_cm-1_per_GPa": 2.1, "kinetic_energy_and_motion": "Ni 91%"}, {"frequency_cm-1": 215, "symmetry": "A2g", "allowed_in": "neither Raman nor infrared", "gruneisen_parameter": 2.76, "slope_cm-1_per_GPa": 2.8, "kinetic_energy_and_motion": "Ni 100%"}, {"frequency_cm-1": 232, "symmetry": "B2u", "allowed_in": "neither Raman nor infrared", "gruneisen_parameter": 2.75, "slope_cm-1_per_GPa": 3.0, "kinetic_energy_and_motion": "Ni 100%"}, {"frequency_cm-1": 250, "symmetry": "Eu", "allowed_in": "infrared", "gruneisen_parameter": 1.9, "slope_cm-1_per_GPa": 2.2, "kinetic_energy_and_motion": "Ni 83%"}, {"frequency_cm-1": 275, "symmetry": "A1g", "allowed_in": "Raman", "gruneisen_parameter": 2.01, "slope_cm-1_per_GPa": 2.6, "kinetic_energy_and_motion": "Ni 56%, P 44%"}, {"frequency_cm-1": 294, "symmetry": "B2g", "allowed_in": "Raman", "gruneisen_parameter": 2.09, "slope_cm-1_per_GPa": 2.9, "kinetic_energy_and_motion": "Ni 100%"}, {"frequency_cm-1": 314, "symmetry": "B2g", "allowed_in": "Raman", "gruneisen_parameter": 1.72, "slope_cm-1_per_GPa": 2.5, "kinetic_energy_and_motion": "P 90%"}, {"frequency_cm-1": 329, "symmetry": "A1g", "allowed_in": "Raman", "gruneisen_parameter": 1.94, "slope_cm-1_per_GPa": 3.0, "kinetic_energy_and_motion": "Ni 55%, P 45%; stretches Ni–P"}, {"frequency_cm-1": 334, "symmetry": "Eu", "allowed_in": "infrared", "gruneisen_parameter": 1.73, "slope_cm-1_per_GPa": 2.7, "kinetic_energy_and_motion": "P 75%, Ni 17%"}, {"frequency_cm-1": 371, "symmetry": "A2u", "allowed_in": "infrared", "gruneisen_parameter": 2.06, "slope_cm-1_per_GPa": 3.6, "kinetic_energy_and_motion": "P 82%, Ni 17%; stretches Ni–P"}, {"frequency_cm-1": 374, "symmetry": "B1g", "allowed_in": "Raman", "gruneisen_parameter": 2.04, "slope_cm-1_per_GPa": 3.6, "kinetic_energy_and_motion": "P 70%, Ni 30%; stretches Ni–P"}, {"frequency_cm-1": 376, "symmetry": "Eg", "allowed_in": "Raman", "gruneisen_parameter": 2.08, "slope_cm-1_per_GPa": 3.7, "kinetic_energy_and_motion": "P 81%, Ni 19%; stretches Ni–P"}, {"frequency_cm-1": 377, "symmetry": "Eu", "allowed_in": "infrared", "gruneisen_parameter": 1.89, "slope_cm-1_per_GPa": 3.4, "kinetic_energy_and_motion": "P 82%, Ni 18%; stretches Ni–P"}, {"frequency_cm-1": 381, "symmetry": "A2g", "allowed_in": "neither Raman nor infrared", "gruneisen_parameter": 1.71, "slope_cm-1_per_GPa": 3.1, "kinetic_energy_and_motion": "P 98%; stretches Ni–P"}, {"frequency_cm-1": 387, "symmetry": "B1u", "allowed_in": "neither Raman nor infrared", "gruneisen_parameter": 2.12, "slope_cm-1_per_GPa": 3.9, "kinetic_energy_and_motion": "P 75%, Ni 23%; stretches Ni–P"}], "bulk_modulus_GPa": 211, "percent_change_of_axes_for_1_percent_of_volume": {"a": 0.37, "c": 0.27}}, "ground_state": {"method": "r²SCAN", "program": "dft", "energy_above_hull_meV_per_atom": 0, "magnetic_order": "none"}, "notes_on_the_results": {"notes": ["If it's really a metal, free electrons largely hide the infrared lines.", "A separate calculation of its harmonic spectrum, by frozen waves, found no imaginary mode at its own wavevectors."]}, "run_times": {"this_property": ["r²SCAN relaxation in a fixed cell, 5 runs (14 atoms, 504 k-points): from 8 s (1 step) to 17 s (3 steps) on 16 vCPUs (AMD EPYC), summing to 68 s.", "r²SCAN DFPT Γ-point phonons with their ground state, 3 runs (14 atoms, 504 k-points): 22 to 41 min each on 16 vCPUs, summing to 96 min.", "Together these used 26 vCPU-hours."]}}